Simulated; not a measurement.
{"material": "amorphous SiO₂/largely crystalline HfO₂ with an oxide layer of Mg, at 10.9×10¹⁴ cations/cm²", "family": "thinner and thicker dipole layers between amorphous silica and largely crystalline hafnia", "design": {"dopant": "Mg", "codopant": null, "share": 50, "cations": 12}, "added_cations_1e14_per_cm2": {"Mg": 10.88}, "method": "Learned potentials made this structure. NEP89 quenched the two films, and PET-MAD relaxed them, and then, with every mass set to 25 u, melted the middle of the stack at 5000 K, held it at 3200 K for 4.5 ps, cooled it to 1400 K in 9 ps and then to 100 K, and relaxed it. r²SCAN at 500 eV (PAW, Γ point, dipole correction) then relaxed it for up to 12 steps, towards 0.12 eV/Å. Atoms tagged 0 stayed where the potentials put them, and those tagged 2 moved as one body. The undoped stacks' and crystalline oxides' values were calculated beforehand in the DFT code, with the same PAW files. A threshold shift is the vacuum step of a blank, which is the same stack with a layer of HfO₂, less this stack's. The blank's layer has as many cations as this one. What HSE06 adds to the blank is taken from a blank with eight. No cell was tested for whether bonds still join the silica to the hafnia.", "check_against_measurements": "At this dose the method failed its check. With La, Al and Y, mean shifts from the blank were 0.37 V off, where predicting no shift gives 0.29, though the three came out in the measured order. From the stack with no layer, which wasn't the check's zero, they were 0.20 V off. The measured values were interpolated or scaled from other doses, and the other elements and quantities are unchecked at this one. Measured with Mg alone, in other stacks: −0.2 V (Ritzenthaler et al., ICICDT 2015) and −0.5 V (Sato et al., VLSI Symposium 2008), both at unknown doses.", "limits": "There is no silicon channel, gate metal or fixed charge, and the layer was put at the interface by hand. The potentials have no explicit long-range electrostatics. PET-MAD's energies favour large dipoles more than r²SCAN's do, so it probably exaggerates differences between layers. The slab's free faces can set its gap. The melt's height is fixed by an assumed volume for each oxide, which the added thickness mostly repeats.", "note": "This is one small glass. Its step scatters from glass to glass by 0.6 to 1.2 V, depending on the layer, so only the mean of many is a prediction. A state's shares are as the DFT code divides it among the atoms, and another division would give other shares.", "zero_of_the_shifts": "The blank only adds HfO₂ to HfO₂, which should shift nothing, yet its vacuum step lies 0.41 ± 0.05 V from that of the stack with no layer, for an unknown cause. So the zero of these shifts is unsure by about that much, and those from the blank were mostly more negative than the measured ones.", "threshold_shift_of_all_cells_V": {"mean": -0.498, "standard_error": 0.091, "cells": 128, "mean_from_the_stack_with_no_layer": -0.088}, "r2SCAN": {"vacuum_step_hafnia_less_silica_eV": -0.207, "slab_gap_eV": 4.233, "highest_filled_state_shares": {"O": 0.95, "Si": 0.0, "Hf": 0.05, "Mg": 0.0}, "lowest_empty_state_shares": {"O": 0.65, "Si": 0.16, "Hf": 0.09, "Mg": 0.11}, "threshold_shift_V": -1.044, "largest_force_left_eV_per_angstrom": 0.515, "dopants": {"Mg": {"effective_coordination_number": 4.19, "oxygen_bond_angstrom": 2.011, "share_of_its_oxygens_on_Si": 0.51, "share_of_its_oxygens_on_Hf": 0.65}}, "Si_O_Si_bridges": 37, "oxygens_on_one_Si": 21, "O_O_bonds": 0}, "structure_from_the_learned_potentials": {"cell_angstrom": [10.5, 10.5, 29.0], "elements": "O O O O Si O O Si Si Si O O Si O O O O Si Si O O O O O Si Si O Si O O O O O Si Si Si O Si Si Si Si O O O O O O Si O O O O O O O O O O Si Si Si O O Si O O Si O O O Si O O O Hf O O Hf O O O Hf O O Hf O Hf Hf O O O O Hf Hf Hf O O O Hf Hf O O O O O O O Hf Hf Hf Hf O O Hf Hf O O O O Hf O O Hf Hf O Hf O Hf O O O Hf O O O O O O Hf O O O O O O Mg O Mg Mg O O O O Mg O O Mg Mg O Mg O Mg Mg Mg Mg O Mg O", "tags": "010010111110011101101110100110101000000001110010011010100001000001101110212112121222212221121112211222222211111112221111121121121212121222221211111111111111111111111111", "positions_angstrom": [[6.782, 2.084, 7.532], [9.344, 8.475, 10.621], [2.41, 1.189, 8.329], [6.141, 0.869, 5.292], [1.13, 5.786, 12.344], [6.708, 7.78, 6.56], [3.683, 0.716, 10.35], [10.425, 2.232, 10.988], [10.077, 5.014, 9.82], [6.364, 10.492, 15.23], [1.05, 6.93, 17.837], [4.824, 8.987, 5.413], [7.979, 6.825, 6.978], [5.897, 6.238, 14.911], [4.786, 5.834, 10.147], [4.348, 8.456, 9.996], [10.348, 5.186, 8.214], [2.798, 1.975, 9.649], [8.391, 7.439, 9.922], [9.706, 1.882, 7.934], [1.569, 2.299, 10.625], [8.801, 5.884, 10.27], [6.804, 7.562, 10.282], [5.014, 4.557, 7.729], [5.233, 1.072, 11.193], [10.426, 5.354, 6.598], [1.465, 5.712, 6.146], [1.022, 5.339, 17.356], [1.958, 9.305, 9.521], [2.702, 5.34, 8.424], [9.738, 3.478, 10.227], [10.083, 3.88, 6.042], [2.391, 5.326, 16.416], [9.359, 0.531, 8.768], [7.016, 2.098, 5.919], [4.957, 0.007, 6.02], [5.346, 5.989, 5.47], [6.513, 0.741, 8.389], [1.21, 9.049, 8.052], [5.143, 7.518, 6.08], [9.977, 2.309, 6.388], [2.678, 2.47, 13.425], [4.956, 2.401, 12.028], [0.87, 5.396, 10.748], [9.336, 6.486, 6.103], [7.905, 10.429, 8.407], [6.783, 4.646, 16.708], [2.366, 6.455, 7.297], [0.948, 1.643, 6.053], [5.374, 10.188, 11.886], [6.142, 1.258, 9.866], [7.331, 5.355, 7.168], [0.043, 5.075, 13.342], [8.602, 1.874, 5.579], [3.677, 3.373, 9.728], [1.222, 7.476, 7.842], [6.362, 3.542, 5.519], [3.753, 7.246, 6.943], [2.174, 0.802, 6.733], [3.255, 9.502, 10.544], [5.979, 4.816, 6.448], [10.334, 9.829, 8.328], [5.356, 10.391, 7.618], [4.13, 4.898, 9.045], [1.809, 9.721, 6.705], [2.583, 9.336, 11.958], [6.351, 4.614, 15.134], [3.577, 0.885, 5.912], [9.772, 0.892, 10.31], [5.034, 7.346, 12.313], [5.293, 7.323, 10.745], [8.545, 7.534, 8.298], [7.64, 5.512, 21.882], [9.359, 1.624, 20.164], [2.388, 6.632, 22.178], [3.577, 7.898, 14.66], [4.918, 3.803, 15.008], [9.39, 1.38, 22.179], [0.452, 1.229, 17.904], [7.638, 8.039, 21.689], [2.349, 1.916, 16.11], [4.138, 4.048, 23.278], [4.13, 2.791, 21.695], [5.889, 8.004, 23.641], [2.388, 1.383, 22.18], [3.762, 9.835, 18.785], [5.89, 6.63, 22.173], [4.138, 9.297, 23.276], [2.391, 5.198, 23.708], [4.264, 4.196, 18.409], [6.731, 9.111, 14.375], [0.636, 8.038, 21.692], [5.671, 0.266, 18.405], [10.334, 8.654, 16.719], [7.875, 7.941, 19.491], [5.892, 5.196, 23.702], [0.637, 2.789, 21.697], [4.28, 1.622, 17.749], [7.671, 2.568, 19.562], [5.89, 1.38, 22.178], [9.39, 2.753, 23.65], [2.386, 8.005, 23.648], [5.889, 10.444, 23.705], [2.39, 10.446, 23.706], [4.138, 0.266, 21.886], [7.638, 2.788, 21.694], [5.788, 6.706, 20.023], [5.698, 5.477, 18.364], [0.457, 2.583, 19.367], [4.191, 8.065, 19.606], [2.729, 7.462, 16.453], [4.92, 0.363, 14.625], [6.207, 9.629, 16.686], [0.639, 9.294, 23.277], [7.64, 9.293, 23.275], [9.39, 10.443, 23.706], [1.131, 10.329, 14.119], [5.834, 1.647, 20.019], [6.21, 9.202, 19.532], [8.993, 1.554, 16.646], [1.87, 9.301, 17.022], [7.64, 0.264, 21.888], [2.424, 0.67, 17.742], [6.931, 7.733, 15.862], [9.388, 8.002, 23.644], [1.189, 1.678, 14.404], [7.279, 6.987, 17.794], [7.641, 4.046, 23.274], [9.169, 3.126, 18.156], [9.388, 5.196, 23.704], [0.98, 7.581, 15.302], [0.64, 4.045, 23.281], [2.307, 1.711, 19.715], [5.888, 2.756, 23.646], [4.362, 7.131, 17.715], [0.64, 0.262, 21.887], [0.641, 5.51, 21.888], [2.388, 2.755, 23.651], [9.391, 6.629, 22.175], [4.13, 8.04, 21.692], [9.51, 8.714, 18.59], [4.138, 5.514, 21.887], [7.437, 1.208, 18.056], [2.497, 7.136, 20.066], [10.308, 2.258, 12.57], [4.093, 2.681, 19.636], [7.355, 1.233, 15.37], [9.268, 3.55, 13.688], [4.912, 9.105, 13.394], [7.174, 4.453, 19.237], [7.56, 4.253, 14.183], [8.841, 7.54, 15.635], [0.943, 7.375, 12.514], [0.582, 8.785, 11.235], [9.292, 6.632, 20.09], [10.122, 5.227, 16.552], [3.207, 3.549, 11.974], [10.124, 6.244, 14.851], [9.511, 10.258, 16.147], [8.528, 4.921, 17.674], [2.699, 5.334, 12.628], [1.851, 8.613, 13.77], [0.558, 7.51, 19.692], [3.595, 3.477, 16.635], [4.187, 6.25, 13.669], [9.978, 2.528, 15.216], [4.512, 2.124, 13.995], [1.139, 4.294, 18.574]]}, "structure_after_r2SCAN": {"cell_angstrom": [10.5, 10.5, 29.0], "elements": "O O O O Si O O Si Si Si O O Si O O O O Si Si O O O O O Si Si O Si O O O O O Si Si Si O Si Si Si Si O O O O O O Si O O O O O O O O O O Si Si Si O O Si O O Si O O O Si O O O Hf O O Hf O O O Hf O O Hf O Hf Hf O O O O Hf Hf Hf O O O Hf Hf O O O O O O O Hf Hf Hf Hf O O Hf Hf O O O O Hf O O Hf Hf O Hf O Hf O O O Hf O O O O O O Hf O O O O O O Mg O Mg Mg O O O O Mg O O Mg Mg O Mg O Mg Mg Mg Mg O Mg O", "tags": "010010111110011101101110100110101000000001110010011010100001000001101110212112121222212221121112211222222211111112221111121121121212121222221211111111111111111111111111", "positions_angstrom": [[6.782, 2.084, 7.532], [9.122, 8.566, 10.655], [2.41, 1.189, 8.329], [6.141, 0.869, 5.292], [1.076, 5.863, 12.259], [6.708, 7.78, 6.56], [3.7, 0.672, 10.345], [10.418, 2.248, 10.956], [10.082, 5.016, 9.808], [6.309, 10.346, 15.108], [0.859, 6.867, 17.678], [4.824, 8.987, 5.413], [7.979, 6.825, 6.978], [5.752, 6.078, 14.827], [4.722, 5.822, 10.167], [4.368, 8.467, 9.934], [10.348, 5.186, 8.214], [2.831, 1.953, 9.655], [8.336, 7.447, 9.914], [9.706, 1.882, 7.934], [1.579, 2.289, 10.631], [8.85, 5.927, 10.281], [6.742, 7.458, 10.148], [5.014, 4.557, 7.729], [5.253, 1.114, 11.179], [10.426, 5.354, 6.598], [1.465, 5.712, 6.146], [0.858, 5.27, 17.209], [1.955, 9.317, 9.539], [2.702, 5.34, 8.424], [9.724, 3.474, 10.178], [10.083, 3.88, 6.042], [2.233, 5.253, 16.29], [9.359, 0.531, 8.768], [7.016, 2.098, 5.919], [4.957, 0.007, 6.02], [5.346, 5.989, 5.47], [6.513, 0.741, 8.389], [1.21, 9.049, 8.052], [5.143, 7.518, 6.08], [9.977, 2.309, 6.388], [2.408, 2.311, 13.434], [4.745, 2.398, 12.0], [0.902, 5.338, 10.698], [9.336, 6.486, 6.103], [7.905, 10.429, 8.407], [6.651, 4.482, 16.604], [2.366, 6.455, 7.297], [0.948, 1.643, 6.053], [5.683, 10.322, 11.906], [6.103, 1.359, 9.815], [7.331, 5.355, 7.168], [-0.078, 5.19, 13.214], [8.602, 1.874, 5.579], [3.669, 3.36, 9.669], [1.222, 7.476, 7.842], [6.362, 3.542, 5.519], [3.753, 7.246, 6.943], [2.174, 0.802, 6.733], [3.241, 9.456, 10.527], [5.979, 4.816, 6.448], [10.334, 9.829, 8.328], [5.356, 10.391, 7.618], [4.13, 4.898, 9.045], [1.809, 9.721, 6.705], [3.062, 9.307, 12.093], [6.208, 4.456, 15.038], [3.577, 0.885, 5.912], [9.79, 0.881, 10.311], [5.067, 7.332, 12.26], [5.263, 7.308, 10.692], [8.545, 7.534, 8.298], [7.539, 5.423, 21.75], [9.258, 1.545, 20.032], [2.287, 6.542, 22.047], [3.495, 7.832, 14.603], [4.786, 3.622, 14.944], [9.289, 1.29, 22.048], [0.357, 1.15, 17.876], [7.537, 7.949, 21.558], [2.186, 1.556, 15.924], [4.037, 3.958, 23.147], [4.029, 2.702, 21.564], [5.788, 7.914, 23.51], [2.287, 1.293, 22.048], [3.678, 9.759, 18.709], [5.789, 6.54, 22.042], [4.036, 9.207, 23.144], [2.29, 5.108, 23.576], [4.133, 4.092, 18.276], [6.607, 8.966, 14.251], [0.534, 7.948, 21.56], [5.576, 0.175, 18.269], [10.249, 8.628, 16.571], [7.747, 7.85, 19.345], [5.79, 5.106, 23.57], [0.535, 2.699, 21.565], [4.142, 1.527, 17.616], [7.568, 2.466, 19.422], [5.788, 1.291, 22.046], [9.288, 2.663, 23.518], [2.285, 7.915, 23.516], [5.787, 10.355, 23.573], [2.288, 10.357, 23.574], [4.037, 0.176, 21.754], [7.537, 2.699, 21.562], [5.692, 6.614, 19.887], [5.579, 5.356, 18.246], [0.368, 2.532, 19.303], [4.102, 7.973, 19.485], [2.63, 7.347, 16.339], [4.867, 0.288, 14.556], [6.113, 9.495, 16.572], [0.537, 9.204, 23.145], [7.538, 9.203, 23.143], [9.288, 10.353, 23.575], [0.736, 10.166, 13.262], [5.732, 1.547, 19.872], [6.104, 9.117, 19.398], [9.006, 1.462, 16.566], [1.802, 9.16, 16.978], [7.538, 0.174, 21.756], [2.305, 0.53, 17.671], [6.772, 7.6, 15.762], [9.287, 7.912, 23.513], [0.9, 1.382, 14.269], [7.172, 6.837, 17.657], [7.539, 3.957, 23.143], [9.067, 3.045, 18.023], [9.287, 5.106, 23.572], [0.881, 7.599, 15.135], [0.538, 3.955, 23.149], [2.206, 1.637, 19.633], [5.787, 2.666, 23.514], [4.266, 7.04, 17.585], [0.538, 0.172, 21.755], [0.54, 5.421, 21.756], [2.286, 2.666, 23.52], [9.29, 6.54, 22.043], [4.029, 7.951, 21.56], [9.258, 8.72, 18.348], [4.037, 5.425, 21.755], [7.361, 1.104, 17.908], [2.403, 7.038, 19.914], [10.229, 2.291, 12.528], [3.991, 2.588, 19.522], [7.447, 0.95, 15.268], [9.211, 3.6, 13.644], [4.838, 9.144, 13.164], [7.054, 4.351, 19.128], [7.419, 4.125, 14.071], [8.709, 7.594, 15.529], [0.952, 7.466, 12.303], [0.01, 9.182, 11.737], [9.202, 6.59, 19.938], [9.967, 5.164, 16.381], [2.93, 3.478, 12.027], [9.988, 6.288, 14.744], [10.013, 10.392, 15.833], [8.396, 4.838, 17.547], [2.602, 5.334, 12.633], [1.877, 8.594, 13.62], [0.484, 7.387, 19.57], [3.485, 3.28, 16.539], [4.138, 6.266, 13.56], [9.907, 2.511, 15.131], [4.286, 1.988, 13.936], [0.981, 4.241, 18.439]]}, "run_times": ["melt and quench of 2 cells with the learned potential PET-MAD, 64 runs (168 atoms): 2,048 to 5,435 s each on 4 vCPUs (AMD EPYC, Intel Xeon).", "r²SCAN relaxation, 128 runs (168 atoms): 111 to 1,016 s each on 16 vCPUs (AMD EPYC, Intel Xeon).", "HSE06 single point, 4 runs (168 atoms): 385 to 671 s each on 16 vCPUs (AMD EPYC, Intel Xeon)."]}